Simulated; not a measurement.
{"formula": "HfZrCoIr", "space_group": "F-43m", "property": "magnetic ground state among collinear orders", "method": {"name": "r²SCAN", "program": "dft", "known_error": "On metals of V to Ni other than oxides and halides in our tests, it told rightly whether a magnet has a net moment or is an antiferromagnet in 82 of 96, made strong magnets' net moments 14% too large on average, and gave moments to 13 of 22 that have no magnetic order. Its competing phases and elements may have used any of our builds. Put on one zero, their energies agreed within 0.13 meV per atom in nine of ten, but about one magnetic run in fifty ended in another state."}, "notes": ["The moments are spins alone, and a site's is that within a sphere whose radius is about 0.4 of its atom's shortest bond.", "The values with spin–orbit coupling rest on a further run, with no atom moved and the spins started along c. All the others leave it out.", "The polarisation is averaged over about 0.1 eV.", "Moments that are too large can reverse the polarisation's sign, as they do in iron.", "r²SCAN puts the magnetic metals Cr, Fe and Co too low in energy beside many of their compounds, so one that has been made can seem unstable, most of all where that element is among its competing phases.", "In our tests r²SCAN made most magnetic metals' net moments too large, a few by over half. A weak moment can be several times too large, and even a large one may not be real."], "caution": "Some of these results are doubtful; see the notes after them.", "structure": {"cell": {"a": 6.49}, "sites": [["Hf", "4a", 0, 0, 0], ["Zr", "4b", 0.5, 0.5, 0.5], ["Co", "4c", 0.25, 0.25, 0.25], ["Ir", "4d", 0.75, 0.75, 0.75]], "relaxed_in": "r²SCAN", "starting_structure": "a calculated one from the Alexandria database"}, "values": {"magnetic_order": "ferromagnetic", "kind_of_order_is_decided_in_this_method": false, "net_moment_μB_per_formula_unit": 1.75, "magnetisation_T": 0.3, "site_moments_μB": {"Hf": -0.04, "Co": 1.7, "Ir": 0.29}, "spin_polarisation_at_fermi_level_percent": 57, "with_spin_orbit": {"sizes_of_spin_moments_μB": {"Co": 1.7, "Ir": 0.27}, "net_spin_moment_μB_per_formula_unit": 1.76}, "without_it_on_the_same_k_points": {"sizes_of_spin_moments_μB": {"Co": 1.7, "Ir": 0.28}, "net_spin_moment_μB_per_formula_unit": 1.77}, "list_of_orders": [{"order": "spins opposed in half of the Co–Co pairs at 4.59 Å and all at 6.49 Å", "energy_meV_per_magnetic_atom": -3.0}, {"order": "parallel spins", "energy_meV_per_magnetic_atom": 0}, {"order": "spins opposed in 1/4 of the Co–Co pairs at 4.59 Å and half at 6.49 Å", "energy_meV_per_magnetic_atom": 0.2}, {"order": "spins opposed in half of the Co–Co pairs at 4.59 Å and 2/3 at 6.49 Å", "energy_meV_per_magnetic_atom": 6.8}]}, "ground_state": {"method": "r²SCAN", "program": "dft", "energy_above_hull_meV_per_atom": 7}, "notes_on_the_results": {"notes": ["By their coarse meshes of k-points, the list's energies can be several meV off.", "The magnetic order is undecided, since the lowest states are too close to rank with confidence. One of them has opposed spins and no net moment, and the values are for another.", "This is the lowest state found from seven collinear starts. The list's distances and energies, per Co, are from rougher runs with fewer k-points, on the structure relaxed from parallel spins. With the two compared states relaxed and with the full k-points, the best other state lies 2.0 meV per Co higher. The list leaves out further states, from +26 up."]}}